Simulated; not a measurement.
{"formula": "Na3LiTi2Si4O14·2H2O", "space_group": "C2/c", "property": "spin–orbit splittings at the band edges", "method": {"name": "r²SCAN with spin–orbit coupling", "program": "dft", "known_error": "In our tests on 11 semiconductors with no atom heavier than tellurium, r²SCAN's split-off energies were typically 5% under the measured ones (in Carrier and Wei, arXiv:cond-mat/0403409), while its gaps are usually too narrow, and its spin splittings have had only one test against measurement (Sakano et al., arXiv:1205.3005)."}, "notes": ["The bands, and so the gap, were made self-consistent with spin–orbit coupling, with no atom moved.", "The crystal has an inversion, which with time reversal keeps every level twofold, so no band's spins are split.", "Coordinates of k are in the reciprocal axes of the conventional cell.", "The remaining notes are on the crystal's structure and ground state.", "In a wide-gap oxide of Ti, V, Nb, Ta, Mo or W, the gap in r²SCAN is typically 0 to 15% below the measured edge of absorption, by our tests."], "values": {"r²SCAN_gap_without_the_coupling_eV": 4.11, "r²SCAN_gap_with_the_coupling_eV": 4.11, "valence_top_at": "near k = (0.83, 0, −0.17)", "conduction_bottom_at": "near k = (0.17, 0.5, −0.33)", "valence_spin_splitting_meV": 0, "valence_spin_splitting_coefficient_α_eV_Å": 0, "conduction_spin_splitting_meV": 0, "conduction_spin_splitting_coefficient_α_eV_Å": 0}, "structure": {"cell": {"a": 28.466, "b": 8.567, "c": 5.206, "beta": 90.83}, "sites": [["Na", "4e", 0, 0.1453, 0.25], ["Na", "8f", 0.1653, 0.3117, 0.6154], ["Li", "4e", 0, 0.5104, 0.25], ["Ti", "8f", 0.1645, 0.0944, 0.1253], ["H", "8f", 0.0445, 0.1796, 0.7568], ["H", "8f", 0.0775, 0.0916, 0.5708], ["Si", "8f", 0.092, 0.4012, 0.0403], ["Si", "8f", 0.2363, 0.4072, 0.2083], ["O", "8f", 0.0371, 0.3724, 0.0181], ["O", "8f", 0.0447, 0.1023, 0.6206], ["O", "8f", 0.1099, 0.471, 0.3214], ["O", "8f", 0.1248, 0.249, 0.9892], ["O", "8f", 0.1357, 0.0713, 0.4333], ["O", "8f", 0.207, 0.0847, 0.7895], ["O", "8f", 0.2133, 0.2384, 0.2446], ["O", "8f", 0.2152, 0.4864, 0.9439]], "relaxed_in": "r²SCAN", "starting_structure": "a measured one from the Crystallography Open Database"}, "ground_state": {"method": "r²SCAN", "program": "dft", "energy_above_hull_meV_per_atom": 0, "magnetic_order": "none"}, "notes_on_the_results": {"notes": ["Without the coupling, neither edge is a threefold level that lies clear of the other bands, so no split-off energy is given."]}, "run_times": {"this_property": ["r²SCAN+SOC single point with band energies (60 atoms, 18 k-points, with a search for the band edges over many further k-points): 36 s on 16 vCPUs (AMD EPYC)."]}}